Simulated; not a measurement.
{"title": "GaH(g) → GaH*, on AlN(000-1)-2×2 with Al adatoms", "sort": "adsorption of a growth species", "process": "epitaxy on AlN from the vapour, or its doping, pretreatment or contamination", "equation": "GaH(g) → GaH*", "surface": "AlN(000-1)-2×2 with Al adatoms: the face that ends in N, with one adatom over a hollow and one rest atom in each 2×2 unit. It is clean. In the equation, * marks a group on the surface.", "molecules": ["gallium monohydride"], "series": [{"series": "adsorption of a growth species, as the reaction changes (crystal: AlN; face: (000-1)-2×2 with metal adatoms; cover: none)", "what_changes": "the reaction", "here": "GaH(g) → GaH*"}, {"series": "adsorption of a growth species, as the crystal changes (reaction: GaH(g) → GaH*; face: (000-1)-2×2 with metal adatoms; cover: none)", "what_changes": "the crystal", "here": "AlN"}, {"series": "adsorption of a growth species, as the face changes (reaction: GaH(g) → GaH*; crystal: AlN; cover: none)", "what_changes": "the face", "here": "(000-1)-2×2 with metal adatoms"}], "method": {"slab": "The slab has 8 atomic layers, and was built at the bulk's r²SCAN+rVV10 lattice constants. Its lowest two layers are held, as is the underside's ending of H on three dangling bonds in four and NH₃ on the fourth. The top's reconstruction and cover were chosen, and weren't tested against others. For this record DFT relaxed all but the 45 held atoms of the slab's 120 (Al₅₁N₅₁H₁₈), in a periodic cell of 10.75 by 10.75 Å at 120° (1.00 nm²) that is 27.5 Å high.", "dft": "Plane-wave PAW DFT in our DFT code, with a cutoff of 510 eV (around which the plane waves fade out), a 2×2 mesh of k-points shifted from Γ by 0.5 and 0.5 of a step, Gaussian smearing of 0.02 eV and a dipole correction. Each gas is one molecule in a box, at the same cutoff. Structures were converged on r²SCAN+rVV10's own forces, to 0.03 eV/Å unless a doubt says otherwise, by our optimiser, in which a learned potential only chooses the next point. Each energy is then a single point with a search for lower electronic states, magnetic ones included. The values in HSE06-D3(BJ), rev-vdW-DF2, RPBE and ωB97M-V are such single points on r²SCAN+rVV10's structures, and not those methods' own minima or saddles. RPBE has no dispersion term, so can put a state that dispersion binds, as it does a large adsorbed molecule, far too high.", "search": "Where a state's sites or forms were searched, that was done with the potential PET-MAD (PET-MAD-S 1.6, learned from r²SCAN without spin), with D3(BJ) added. DFT relaxed the lowest few, and its lowest is given, passing over any that were seen to have split or swapped atoms. A lower form may exist. The potential also began with the molecule inside the surface's bonds, and from the forms that like molecules took on like faces."}, "known_errors": ["This sort of step hasn't been checked against measurements. Where 17 of our saddles' energies from the gas were set against experiments, mostly for small molecules on silicon and metals, r²SCAN+rVV10 was off by 0.38 eV on average (70% of their mean size), and too low in 16. On the same structures the error was 0.30 eV (55%) in rev-vdW-DF2, 0.28 eV (51%) in RPBE.", "On our structures, mostly of non-metals, VASP's single points repeated 133 of r²SCAN+rVV10's barriers to 0.008 eV on average (1% of their mean size), and 159 reaction energies to 0.012 eV (1%). A finer k-mesh moved such values by under 0.01 eV on average (under 1%), and by 0.17 eV at most.", "Energies are electronic ones, extrapolated to no smearing, with no zero-point, thermal or entropy terms and no spin–orbit coupling. They hold for this slab and coverage, and the slab's size wasn't varied for this case."], "doubts": ["Some of these results are doubtful; see the notes after them."], "values": [{"quantity": "adsorption energy", "definition": "The energy with the molecule in the lowest place that was found, less that of the surface and the molecule apart, so it's negative where it binds. No path from the gas was calculated. Forms in which its metal takes a lattice atom's site, or its ligand passes to the surface, can lie lower, and were passed over.", "eV": {"r²SCAN+rVV10": -2.43, "HSE06-D3(BJ)": -2.49, "rev-vdW-DF2": -2.07, "RPBE": -1.66, "ωB97M-V": -2.22}, "agreement": "The slab's 4 methods with dispersion agree on the sign, and span 0.42 eV, or 17% of r²SCAN+rVV10's value. RPBE, without dispersion, has the same sign as r²SCAN+rVV10."}], "states": {"about": "All of these are r²SCAN+rVV10's, unless a key names another method. An atom's number is its place in the cell, and a bonded neighbour is any atom within about 1.3 times the sum of the covalent radii, which at a saddle can be a mere contact. A slab's gap and edges are those of the whole thin slab at its k-points, surface states and underside included, so they aren't the material's own. Those points omit Γ, so they can overstate even the slab's gap, and serve only to compare states. Where a molecule has no bound empty level, its LUMO is a state of its box. The dipole is the whole cell's, and is positive where its positive end is on top.", "each": [{"state": "the surface", "formula": "Al₅₁N₅₁H₁₈", "forms_relaxed_by_dft": 1, "gap_eV": {"r²SCAN+rVV10": 1.78, "HSE06-D3(BJ)": 2.39}, "band_edges_from_the_vacuum_eV": {"r²SCAN+rVV10": {"highest_filled": -4.39, "lowest_empty": -2.61}, "HSE06-D3(BJ)": {"highest_filled": -4.72, "lowest_empty": -2.34}}, "dipole_e_Å": 0.96}, {"state": "GaH in the gas", "formula": "GaH", "bonded_neighbours_Å": {"Ga1": "H2 1.67", "H2": "Ga1 1.67"}, "bader_charges_e": {"Ga1": 0.51, "H2": -0.51}, "homo_lumo_gap_eV": {"r²SCAN+rVV10": 3.02, "HSE06-D3(BJ)": 3.52}}, {"state": "GaH on the surface", "formula": "Al₅₁GaN₅₁H₁₉", "forms_relaxed_by_dft": 4, "bonded_neighbours_Å": {"Ga121": "H122 1.55, N10 1.94, Al119 2.40", "H122": "Ga121 1.55"}, "bader_charges_e": {"Ga121": 0.42, "H122": -0.35}, "gap_eV": {"r²SCAN+rVV10": 1.84, "HSE06-D3(BJ)": 2.46}, "band_edges_from_the_vacuum_eV": {"r²SCAN+rVV10": {"highest_filled": -4.58, "lowest_empty": -2.74}, "HSE06-D3(BJ)": {"highest_filled": -4.91, "lowest_empty": -2.45}}, "dipole_e_Å": 0.86, "positions_Å": "N10 1.77 6.25 16.42; Al119 2.96 4.18 17.61; Ga121 1.82 6.16 18.35; H122 1.17 7.29 19.18"}]}, "notes_on_the_results": {"doubts": ["With the molecule on it, the slab's own N10–Al119 parted, so the adsorption energy includes that opening."]}, "run_times": ["relaxations with the learned potential PET-MAD and D3(BJ), 4 runs (122 atoms): 98 to 152 s each on 8 vCPUs (AMD EPYC, Intel Xeon).", "r²SCAN+rVV10 relaxation in our DFT code, with the learned potential PET-MAD choosing the steps, 5 runs (120 to 122 atoms): 57 to 806 s each on 16 vCPUs (AMD EPYC, Intel Xeon).", "r²SCAN+rVV10 single point in our DFT code, with a search for lower electronic states, 5 runs (120 to 122 atoms): 85 to 195 s each on 16 vCPUs (AMD EPYC, Intel Xeon).", "rev-vdW-DF2 single point in our DFT code, with a search for lower electronic states, 2 runs (120 to 122 atoms): 90 to 101 s each on 16 vCPUs (Intel Xeon).", "RPBE single point in our DFT code, with a search for lower electronic states, 2 runs (120 to 122 atoms): 54 to 70 s each on 16 vCPUs (Intel Xeon, Intel Xeon 6975P-C).", "HSE06-D3(BJ) single point in our DFT code, with a search for lower electronic states, 2 runs (120 to 122 atoms): 582 to 1,450 s each on 16 vCPUs (Intel Xeon).", "ωB97M-V single point in our DFT code, with a search for lower electronic states, 2 runs (120 to 122 atoms): 1,142 to 2,110 s each on 16 vCPUs (AMD EPYC, Intel Xeon).", "r²SCAN+rVV10 relaxation of a molecule in our DFT code, with the learned potential PET-MAD choosing the steps (2 atoms): 13 s on 8 vCPUs (AMD EPYC).", "r²SCAN+rVV10 single point of a molecule in our DFT code, with a search for lower electronic states (2 atoms): 20 s on 8 vCPUs (AMD EPYC).", "rev-vdW-DF2 single point of a molecule in our DFT code, with a search for lower electronic states (2 atoms): 9 s on 8 vCPUs (AMD EPYC).", "RPBE single point of a molecule in our DFT code, with a search for lower electronic states (2 atoms): 7 s on 8 vCPUs (AMD EPYC).", "HSE06-D3(BJ) single point of a molecule in our DFT code, with a search for lower electronic states (2 atoms): 10 s on 8 vCPUs (AMD EPYC).", "ωB97M-V single point of a molecule in our DFT code, with a search for lower electronic states (2 atoms): 28 s on 8 vCPUs (AMD EPYC)."]}